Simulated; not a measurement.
{"formula": "MnCu4Au", "space_group": "Cmmm", "property": "Bader charges", "method": {"name": "r²SCAN, with Bader's analysis of the density", "program": "our DFT code", "known_error": "In our tests on over 100 crystals, our DFT code's and VASP's mean charges of an element differed by 0.01 e in the median, and by about 0.3 e at most, in perchlorates, where our DFT code's match a calculation with all the electrons."}, "notes": ["A Bader charge is not an oxidation state: in a salt it's usually smaller, and in an alloy it also counts how the atoms share the space.", "Our own script averages the atoms' charges, and gives any maximum of the density on a bond between two like atoms of a non-metal or metalloid to those atoms.", "Electrons between the atoms, as in an electride, count as an atom's unless the density has a maximum there.", "The values leave out spin–orbit coupling.", "The remaining notes are on the crystal's structure and ground state.", "r²SCAN can give a metal moments that are too large, or that the real one lacks, and can choose the wrong order."], "values": {"mean_charges_e": {"Mn": 0.87, "Cu": 0.0, "Au": -0.88}, "mean_basin_volumes_Å3": {"Mn": 10.9, "Cu": 12.1, "Au": 19.4}}, "structure": {"cell": {"a": 3.77, "b": 10.951, "c": 3.806}, "sites": [["Mn", "2a", 0, 0, 0], ["Cu", "4i", 0, 0.3253, 0], ["Cu", "4j", 0, 0.175, 0.5], ["Au", "2c", 0.5, 0, 0.5]], "relaxed_in": "r²SCAN", "starting_structure": "a calculated one from the Alexandria database"}, "ground_state": {"method": "r²SCAN", "program": "our DFT code", "energy_above_hull_meV_per_atom": 48, "magnetic_order": "antiferromagnetic"}, "run_times": {"this_property": ["Our DFT code, r²SCAN single point with Bader charges (12 atoms, 640 k-points, spin-polarised): 33 s on 16 vCPUs (AMD EPYC)."]}}